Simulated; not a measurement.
{"formula": "SrSiO3", "space_group": "P2_1/c", "property": "point defect", "of": {"defect": "C on O's site", "site": ["O", "4e", 0.318, 0.0596, 0.5422]}, "method": {"name": "r²SCAN supercell at one k-point, searched from several starting structures in PBEsol, corrected for its size, and set against HSE06's band edges", "program": "VASP 6.6.1, with our DFT code for the band edges and the permittivity, and pydefect 0.10.1 for the correction", "known_error": "Twenty-four acceptors' levels were 0.26 eV from measured ones on average, and mostly too deep; formation energies were 0.5 eV off for Schottky and Frenkel pairs, nearly all in halides, and a like calculation of neutral oxygen vacancies was 0.8 eV off."}, "notes": ["Each charge's spin was chosen at a k-point that splits degenerate levels, and in PBEsol unless another came close there, so a higher one may be the true one. Only the nearest neighbours are listed, so longer bonds may be left out.", "The remaining notes are on the crystal's structure and ground state.", "The measured crystal that matches it was made under high pressure, and may be only metastable at normal pressure.", "A real form can lie above another if it is made at high pressure or temperature. DFT can also misrank two forms, as r²SCAN puts rutile above anatase, and hcp Co above bcc.", "The gap in r²SCAN is typically 20 to 30% too narrow, by our tests."], "caution": "Some of these results are doubtful; see the notes after them.", "values": {"stable_charges": null, "transition_levels": null, "formation_energy_with_fermi_level_at_valence_band_top_eV": null, "formation_energy_with_fermi_level_in_mid_gap_eV": null}, "structure": {"cell": {"a": 7.476, "b": 6.079, "c": 13.487, "beta": 117}, "sites": [["Sr", "4e", 0.2151, 0.0994, 0.1256], ["Sr", "4e", 0.2565, 0.5907, 0.3404], ["Si", "4e", 0.1586, 0.0881, 0.4081], ["Si", "4e", 0.4505, 0.6498, 0.1183], ["O", "4e", 0.0122, 0.6163, 0.8529], ["O", "4e", 0.0564, 0.176, 0.8997], ["O", "4e", 0.3072, 0.0898, 0.3441], ["O", "4e", 0.318, 0.0596, 0.5422], ["O", "4e", 0.3979, 0.629, 0.5471], ["O", "4e", 0.4333, 0.6737, 0.2312]], "relaxed_in": "r²SCAN", "starting_structure": "a measured one from the Crystallography Open Database"}, "ground_state": {"method": "r²SCAN", "program": "our DFT code", "energy_above_hull_meV_per_atom": 26, "magnetic_order": "none"}, "notes_on_the_results": {"notes": ["Charges from +4 to −2 were calculated, in a supercell of 80 atoms whose images lie 9.6 Å apart. There, at one mean-value k-point, away from Γ, VASP relaxed 25 defect structures with PBEsol, and then, with r²SCAN, the best at each charge that the defect held. A relaxation stops, often at its first step in the second functional, once it is predicted to gain under 4 meV more in the first or 8 meV in the second, and that gain is counted. One that runs out of steps may have up to 50 meV left. The size correction (after Kumagai and Oba) uses a static permittivity of 7.5 to 10.2 by axis. Of three sites it is on the one that is lowest at a charge of −2, by 1.47 and 2.24 eV in PBEsol. Its other charges were started only there, and on another site its levels may differ. Of the six sites that O has, only three were calculated.", "The band edges are HSE06's, by our DFT code, 6.5 eV apart. Aligned by the mean electrostatic potential, HSE06's valence-band top lies 0.81 eV below r²SCAN's, and its conduction-band bottom 0.22 eV above r²SCAN's, whose gap is 5.48 eV with the supercell's settings. Unless it is said below, a deep level stays put while those edges move, so its depth changes by that edge's shift.", "The defect's levels aren't settled, since at a charge of +4 the whole cell rearranged. Started from the same rearrangement, the perfect supercell gains nothing that matters in PBEsol, so the rearrangement is the defect's own, and reaches too far for this cell.", "The study goes on without counting those runs of the defect, so none of the numbers below is settled. That leaves no calculated state at a charge of +4, though one there may be stable. It may lie far lower, so any formation energy below may be far too high, and any charge beyond those that were calculated is a guess. As the Fermi level rises through the gap, the defect's charge goes from +3 to +2, then 0, then −1, then −2. (+3/+2) lies 0.42 eV above the valence-band top and 6.09 eV below the conduction-band bottom. (+2/0) lies 2.67 eV above the valence-band top and 3.84 eV below the conduction-band bottom. It takes more than one electron at once, but there the charge +1 lies 0.09 eV higher, so near that a negative U isn't shown. (0/−1) lies 3.33 eV above the valence-band top and 3.18 eV below the conduction-band bottom. (−1/−2) lies 4.63 eV above the valence-band top and 1.88 eV below the conduction-band bottom.", "At a charge of −2, it has 2 Si at 1.72 Å and 1 Sr at 2.53 Å, where O had 2 Si at 1.66 Å and 1 Sr at 2.64 Å, and lies 0.3 Å off the site. At a charge of −1, with one unpaired electron and 71% of the atoms' spin on one C, it has 2 Si at 1.78 Å and 1 Sr at 2.60 Å, where O had 2 Si at 1.66 Å and 1 Sr at 2.64 Å, and lies 0.3 Å off the site. At a charge of 0, with two unpaired electrons and 71% of the atoms' spin on one C, it has 2 Si at 1.80 Å, where O had 2 Si at 1.66 Å. At a charge of +2, it has 1 O at 1.25 Å, where O had 2 Si at 1.66 Å (of which 2 Si are now 1.91 Å away), and lies 0.6 Å off the site, and one Si atom has moved 1.2 Å off its site. At a charge of +3, with one unpaired electron and 55% of the atoms' spin on one O and one C, it has 1 O at 1.19 Å, where O had 2 Si at 1.66 Å (of which 2 Si are now 2.00 to 2.05 Å away), and lies 0.7 Å off the site, and one Si atom has moved 1.3 Å off its site.", "Formation energy, not settled: 4.01 eV with the Fermi level in mid-gap (−1.75 eV at the valence-band top and −1.05 eV at the conduction-band bottom), under the conditions of growth that favour the defect most, with chemical potentials, counted from the elements at 0 K, of 0.00 eV for C and −4.39 eV for O, in equilibrium with elemental C, solid Sr₂SiO₄ from the Materials Project and solid SiC from the Materials Project. Where the energy is below zero, the defect would form until it had moved the Fermi level.", "At a charge of −1 the defect can capture a hole from the valence-band top, which frees 3.33 eV. Its luminescence isn't settled, since its levels aren't, so these numbers are only for information. The atoms then move, by 4.0 amu^½ Å in mass-weighted distance, and give 1.35 eV to phonons, so the emission peaks at 1.98 eV. Of that relaxation, 0.44 eV is the correction for the cell's size, mostly for the ions' polarisation beyond it. The motion and its forces are only those within the cell. By the forces that set off that motion, the phonons' mean energy is 63 meV, and so the Huang–Rhys factor is 22. That makes the band 0.68 eV wide at half its height in the cold, and 0.75 eV at 300 K. The two states' parabolas cross 0.72 eV up, which is the classical barrier to capture without light. Any error in HSE06's gap passes into these energies.", "At a charge of +4 at least one starting structure didn't settle, or rearranged the whole cell, and is left out.", "These further numbers aren't settled. A state at a charge of +4 isn't counted, since the whole cell rearranged. If it is counted, then by r²SCAN's own states, at +4, +3, +2, +1, 0, −1 and −2, (+4/+2) lies 1.29 eV above the valence-band top.", "The remaining notes are on the crystal's structure and ground state.", "The crystal lies 26 meV per atom above another structure of this formula, a measured one (COD 2006166) in space group C2/c."]}, "run_times": {"this_property": ["Our DFT code, r²SCAN single point (40 atoms, 18 k-points): 12 s on 4 vCPUs (AMD EPYC 9R45).", "Our DFT code, HSE06 single point with band energies (40 atoms, 12 k-points, bands at 1 k-point): 93 s on 16 vCPUs (Intel Xeon).", "Our DFT code, r²SCAN single point with band energies (40 atoms, 36 k-points, bands at 4 k-points): 27 s on 4 vCPUs (Intel Xeon 6975P-C).", "Our DFT code, r²SCAN DFPT Γ-point phonons, permittivity and Born charges with their ground state (40 atoms, 18 k-points, further k-points of its own for the field's response): 2.2 min on 16 vCPUs (AMD EPYC).", "pydefect, finite-size charge corrections, 27 runs: 2 to 3 s each on 4 vCPUs, summing to 62 s.", "Its runs, timed or not, include those on the perfect crystal, and any on an element, but not those behind its hull of competing phases."]}}